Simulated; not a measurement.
{"film": "hydrogenated amorphous carbon (a-C:H) with 36% H", "guest": "Ir", "charge": "0", "method": "Plane-wave PAW DFT in our DFT code, at Γ, in fixed periodic cells with one added atom of the guest. Many starts were proposed by a learned potential, and r²SCAN found every structure here, with a cutoff of 330 eV, coarse grids and a held total spin. Energies are single points at those structures, with a free spin and the program's search for lower electronic states, in r²SCAN, r²SCAN+rVV10 and PBEsol at 570 eV, and in HSE06 and DD-PBE0 at 510 eV. (The cutoffs are smooth, and the program's warnings quote their upper ends, 10% higher.) Another method may prefer another site, spin or path than r²SCAN's. DD-PBE0 is PBE0 with 1/ε∞ of exact exchange, here 0.27. A full shell with a wide gap was tested for a magnetic state only in r²SCAN. There is no spin–orbit coupling, and no thermal or zero-point term. A cell's highest filled and lowest empty Kohn–Sham levels are given where they lie at the guest, shifted for its images, which can put them outside the gap.", "cells": "The film is modelled by 5 periodic cells, with no surface, which were chosen from 12 for a low energy and a wide gap. Each was built from chosen groups, with no dangling bond, by Wooten, Winer and Weaire's bond switching on our own rough springs, at a chosen 1.75 g/cm³, so its chemistry is assumed, and a deposited film has more defects. The learned potential PET-MAD-S 1.6 then relaxed each, with or without a brief anneal, and kept whichever of 20 or more local disturbances lowered it, and r²SCAN+rVV10 relaxed it to zero stress. This record uses 2 of them.", "check_against_measurements": "This film and charge haven't been checked. In the method's main check, which it missed, singly charged ions' barriers in SiO₂ and As₂Se₃ were about a quarter too low. Six looser comparisons were from 56% too low to 31% too high, and four disputed or doubtful measurements were missed by factors of 2 to 9.", "known_errors": "Cells' barriers scatter by a median 21% of their mean. A missed chain leaves a barrier too high, and a missed site too low. Searched twice as hard from another seed, 11 barriers under 2.8 eV moved by a mean of 7% (37% at worst). Higher ones are usually too high: 11 moved by a mean of 12% (39% at worst), mostly downwards. The RPA, at r²SCAN's structures, differed from 113 full shells' barriers by a mean of 4%, and VASP's r²SCAN from 14 barriers by 1%. In cells four times as large, 9 barriers at charge +1 moved by a mean of 1.4%, and 3 other saddles weren't found again. Real films have rarer and deeper traps, and other defects, than a few small cells do.", "film_alone": {"atoms_in_a_cell": {"C": 96, "H": 54}, "density_g_per_cm3": 1.75, "r²SCAN_permittivity_at_Γ_as_a_median_of_three_cells": {"static": 3.82, "optical": 3.73}, "gap_at_Γ_eV": {"r²SCAN": 2.42, "r²SCAN+rVV10": 2.41, "PBEsol": 2.22, "HSE06": 3.15, "DD-PBE0": 4.03}}, "definitions": "A cell's barrier is the highest top on the lowest chain of hops found that takes the guest from its lowest site to a site at least 10 Å away, and counts from the lowest site. The search, in r²SCAN, pulled the guest from the low sites in many directions, ran elastic bands between some of them, converged the saddles that mattered, and relaxed to both sides of each. The other methods were run only at the first site and r²SCAN's one or two highest tops, so they can miss their own highest. It's that atom's own barrier, with no field and no other defect. The charge is the whole cell's, and the barrier has no correction for its images. The film's strain energy is that of its atoms as they stand, with the guest taken away, over the untouched film. Its lasting change compares the last site with the first, each emptied and relaxed. Two of the film's atoms count as bonded up to 0.33 Å over their covalent radii's sum, unless both are Si, Ge, B or P and they share two or more N, O or C neighbours. A bond is listed as broken or made only if their distance also changes by over 0.5 Å, and a metal's contacts with metals, Si or Ge aren't listed.", "this_charge's_mean_energy_over_the_stablest_at_mid-gap_eV": {"r²SCAN": 0.0, "HSE06": 0.0}, "mean_barrier_eV": {"r²SCAN": 3.4, "r²SCAN+rVV10": 3.42, "PBEsol": 3.49, "HSE06": 3.55, "DD-PBE0": 3.57}, "methods_spread_percent_of_r²SCAN's": 5, "methods_agree_on_the_cells'_order": true, "rates": {"about": "log₁₀ of the rate a second of such a move, from each method's mean barrier, with an assumed prefactor of 10¹³ a second, no field, and the film and the charge unchanged. An error of 0.2 eV is 1.5 powers of ten at 400 °C.", "100 °C": {"r²SCAN": -32.9, "r²SCAN+rVV10": -33.2, "PBEsol": -34.1, "HSE06": -34.9, "DD-PBE0": -35.2, "r²SCAN's_slowest_and_fastest_cells": [-37.8, -28.1]}, "400 °C": {"r²SCAN": -12.5, "r²SCAN+rVV10": -12.6, "PBEsol": -13.1, "HSE06": -13.6, "DD-PBE0": -13.7, "r²SCAN's_slowest_and_fastest_cells": [-15.2, -9.8]}}, "by_cell": {"cell 1": {"search": "12 paths that a learned potential proposed, 254 pulls (72 of them drawing together atoms of the film that had lost a bond) and 16 bands met 204 sites and 48 converged saddles, in 16,301 force calls, of which the last 7,820 gained little or nothing.", "barrier_eV": {"r²SCAN": 3.76, "r²SCAN+rVV10": 3.75, "PBEsol": 3.98, "HSE06": 3.9, "DD-PBE0": 3.9}, "r²SCAN": {"lowest_site": {"film's_bonds_changed": {"broken": {"C–H": 1}}, "neighbours_Å": "H 1.53, C 2.00, C 2.07, C 2.10, C 2.14", "guest's_Bader_charge_e": 0.42, "cell's_moment_μB": 1.0, "film's_strain_energy_eV": 3.59, "atoms_within_3.6_Å_of_the_guest_xyz": "H 1.24 0.54 0.73; C 0.30 -1.83 0.75; C 1.15 -0.79 -1.53; C 0.55 0.44 -1.98; C -0.58 -1.17 1.70; H 1.32 -1.99 1.10; H 1.00 2.45 0.49; H -1.63 -1.46 1.67; C 0.32 -2.03 -1.85; C -0.06 -2.77 -0.42; H 1.20 1.27 -2.20; H -1.56 2.40 0.25; C -0.62 0.17 -2.93; C -2.59 -0.22 -1.61; H 1.05 -0.58 2.86; C 2.63 -0.98 -1.33; C -0.02 -0.80 3.05; C -2.08 -1.46 -1.87; H 2.79 -1.46 -0.36; C -0.85 -1.40 -2.76; C -1.95 0.74 -2.48; H -2.18 0.43 2.39; H 3.13 -0.01 -1.26; C -1.48 -3.22 -0.41; H 0.51 2.82 2.14; H -0.01 1.34 3.33; C 0.86 3.27 1.20"}, "highest_top": {"distance_from_the_lowest_site_Å": 5.3, "film's_bonds_changed_since_then": {"broken": {"C–H": 1}, "made": {"C–C": 1, "C–H": 1}}, "neighbours_Å": "H 1.53, C 2.04, H 2.15", "guest's_Bader_charge_e": 0.1, "cell's_moment_μB": 1.0, "guest's_Hirshfeld_moment_μB": 0.45, "film's_strain_energy_eV": 3.6, "atoms_within_3.6_Å_of_the_guest_xyz": "H -1.05 -0.10 1.11; C -0.75 -1.50 -1.17; H -1.92 0.32 -0.90; H 0.39 2.16 1.04; C -1.71 -0.44 -1.67; H 1.38 0.55 2.17; H -0.26 -2.43 1.18; C 0.29 -1.80 -2.09; H -0.23 2.30 -1.79; H 1.73 -2.50 -0.31; H 2.61 -1.18 -1.06; H 2.70 1.40 0.47; C 1.85 0.15 -2.47; H -1.12 -1.37 2.58; C -1.30 -2.91 -0.60; C 2.80 -0.29 -1.63; H 2.94 -0.79 1.21; C 0.85 -0.82 -3.06; C -1.44 0.21 -2.99; H -0.81 2.25 2.32; H -2.66 -0.98 -1.78; C 0.01 2.79 1.86; C 1.85 -0.08 2.94; C -0.61 -3.35 0.70; C -0.61 -0.91 3.41"}, "hops": [{"top_eV": 2.69, "neighbours_at_the_top_Å": "H 1.54, C 2.08, C 2.18, H 2.22, C 2.26", "next_site_eV": 2.33, "neighbours_there_Å": "H 1.54, H 1.92, C 2.12, C 2.13, H 2.23", "guest_moves_Å": 3.9, "film's_largest_move_Å": 3.8, "lesser_sites_passed": 2}, {"top_eV": 2.69, "neighbours_at_the_top_Å": "H 1.53, C 2.02, H 2.12, C 2.17, H 2.21", "next_site_eV": 1.5, "neighbours_there_Å": "H 1.56, H 1.58, C 2.13, C 2.17, C 2.29, C 2.33", "guest_moves_Å": 1.6, "film's_largest_move_Å": 1.6, "lesser_sites_passed": 1}, {"top_eV": 2.96, "top_is": "the highest point of a pull or a band, as no saddle converged", "neighbours_at_the_top_Å": "H 1.60, H 1.66, C 2.23, C 2.27, C 2.30, C 2.38", "next_site_eV": 2.22, "neighbours_there_Å": "H 1.60, C 2.11, C 2.11, C 2.20, C 2.21", "guest_moves_Å": 0.5, "film's_largest_move_Å": 3.2}, {"top_eV": 3.76, "top_is": "the highest point of a pull or a band, as no saddle converged", "neighbours_at_the_top_Å": "H 1.53, C 2.04, H 2.15", "next_site_eV": 2.41, "neighbours_there_Å": "H 1.53, H 1.55, C 1.99, H 2.22", "guest_moves_Å": 2.1, "film's_largest_move_Å": 2.8, "lesser_sites_passed": 1}, {"top_eV": 3.74, "neighbours_at_the_top_Å": "H 1.53, H 1.60, H 2.00, H 2.13, C 2.23, C 2.34", "next_site_eV": 3.01, "neighbours_there_Å": "H 1.54, H 1.61, H 1.89, C 2.15, C 2.16, H 2.30", "guest_moves_Å": 3.5, "film's_largest_move_Å": 4.7}, {"top_eV": 3.37, "neighbours_at_the_top_Å": "H 1.54, H 1.54, H 1.87, C 2.10", "next_site_eV": 3.33, "neighbours_there_Å": "H 1.54, H 1.54, H 1.86, C 2.07", "guest_moves_Å": 1.0, "film's_largest_move_Å": 1.8, "lesser_sites_passed": 1}], "film's_bonds_changed_at_the_end": {"broken": {"C–H": 1}, "made": {"C–C": 1}}, "lasting_change_in_the_film_eV": 0.81}}, "cell 2": {"search": "9 paths that a learned potential proposed, 187 pulls and 16 bands met 137 sites and 23 converged saddles, in 10,140 force calls, of which the last 5,180 gained little or nothing.", "barrier_eV": {"r²SCAN": 3.04, "r²SCAN+rVV10": 3.08, "PBEsol": 3.01, "HSE06": 3.21, "DD-PBE0": 3.24}, "r²SCAN": {"lowest_site": {"film's_bonds_changed": "none", "neighbours_Å": "C 2.06, H 2.10, C 2.11, C 2.13, C 2.13, C 2.22", "guest's_Bader_charge_e": 0.33, "cell's_moment_μB": 1.0, "guest's_Hirshfeld_moment_μB": 0.36, "film's_strain_energy_eV": 0.94, "atoms_within_3.6_Å_of_the_guest_xyz": "C 0.80 -1.81 0.58; H -1.28 -0.71 1.51; C 0.42 1.27 -1.63; C 1.93 -0.30 -0.85; C 0.53 2.02 -0.39; C -0.36 -2.18 -0.13; C 2.42 0.64 0.07; C 1.44 0.29 -2.12; H -2.56 -0.53 -0.62; C 2.00 -1.85 -0.39; C 1.96 2.09 0.17; C 0.08 -2.58 -1.47; C -1.51 -1.73 1.92; H -1.21 -0.26 -2.88; C -1.50 -2.67 0.74; C 0.96 -2.21 2.04; C 2.91 0.22 1.28; C -0.60 1.78 -2.61; H -0.34 2.67 1.76; C -0.44 3.20 -0.26; C 1.43 -2.59 -1.56; C -1.82 2.74 -0.72; C -1.90 2.20 -1.93; C -0.34 -2.03 2.87; C -3.13 -1.44 -0.80"}, "highest_top": {"distance_from_the_lowest_site_Å": 6.3, "film's_bonds_changed_since_then": {"broken": {"C–H": 1}}, "neighbours_Å": "H 1.56, H 1.79, H 1.90, C 1.95, C 2.23, C 2.43", "guest's_Bader_charge_e": 0.35, "cell's_moment_μB": 1.0, "guest's_Hirshfeld_moment_μB": 0.46, "film's_strain_energy_eV": 5.01, "atoms_within_3.6_Å_of_the_guest_xyz": "H 1.17 -1.03 -0.08; H 1.05 1.43 0.27; H -0.74 -0.40 1.70; C 0.65 0.45 -1.78; H 0.21 -2.02 0.76; C -2.18 -0.36 -0.32; C -1.61 -0.66 -1.69; H 2.12 0.33 1.37; C 1.96 1.33 0.95; C -0.76 0.44 -2.42; H -1.15 1.40 -2.07; C 1.91 0.83 -2.09; C -2.82 0.85 -0.27; C -1.39 -0.30 2.60; C -0.46 -2.73 1.31; C -2.70 -1.45 0.73; C -1.75 -2.63 0.56; H 3.21 -0.24 -0.74; C -1.67 1.23 2.65; H -2.81 1.46 -1.15; C -0.47 3.33 -0.51; C 3.17 0.78 -1.15; C 1.73 2.30 2.05; H 0.05 3.24 -1.45; C -2.04 -1.77 -2.34; C 3.15 1.73 0.10"}, "hops": [{"top_eV": 2.84, "neighbours_at_the_top_Å": "H 1.69, C 2.12, C 2.15, C 2.24, C 2.34", "next_site_eV": 1.51, "neighbours_there_Å": "H 1.85, C 2.02, C 2.03, C 2.04, C 2.05", "guest_moves_Å": 2.8, "film's_largest_move_Å": 1.1, "lesser_sites_passed": 4}, {"top_eV": 2.3, "neighbours_at_the_top_Å": "C 2.00, C 2.22, C 2.24", "next_site_eV": 1.03, "neighbours_there_Å": "H 1.54, C 1.90, C 2.02", "guest_moves_Å": 2.0, "film's_largest_move_Å": 2.0, "lesser_sites_passed": 3}, {"top_eV": 2.87, "neighbours_at_the_top_Å": "H 1.55, C 1.85, H 1.87", "next_site_eV": 0.95, "neighbours_there_Å": "H 1.55, H 1.61, C 1.90, H 2.13, C 2.19, C 2.27, C 2.29", "guest_moves_Å": 1.8, "film's_largest_move_Å": 1.8, "lesser_sites_passed": 1}, {"top_eV": 1.74, "neighbours_at_the_top_Å": "H 1.55, H 1.65, C 1.90, C 2.12, C 2.13, H 2.25, C 2.34", "next_site_eV": 0.44, "neighbours_there_Å": "H 1.92, C 2.00, H 2.08, C 2.10, C 2.11, C 2.11, C 2.27", "guest_moves_Å": 2.4, "film's_largest_move_Å": 1.7, "lesser_sites_passed": 2}, {"top_eV": 3.04, "neighbours_at_the_top_Å": "H 1.56, H 1.79, H 1.90, C 1.95, C 2.23, C 2.43", "next_site_eV": 1.12, "neighbours_there_Å": "H 1.56, C 2.07, C 2.22, C 2.38, C 2.39, C 2.58, C 2.66", "guest_moves_Å": 4.6, "film's_largest_move_Å": 2.4, "lesser_sites_passed": 3}, {"top_eV": 2.01, "neighbours_at_the_top_Å": "H 1.72, C 1.98, C 2.07, C 2.20", "next_site_eV": 1.64, "neighbours_there_Å": "C 2.00, C 2.06, C 2.11", "guest_moves_Å": 0.9, "film's_largest_move_Å": 2.4, "lesser_sites_passed": 3}], "film's_bonds_changed_at_the_end": "none", "lasting_change_in_the_film_eV": 0.0}}}, "doubts": ["Some of these results are doubtful; see the notes after them."], "notes_on_the_results": {"doubts": ["At the lowest site in cell 1, in PBEsol, a hole lies in the film, or in a new bond between its anions.", "At the lowest site in cell 1, in r²SCAN, r²SCAN+rVV10, HSE06 and DD-PBE0, much of the spin lies in the film, away from the guest.", "The highest top in cell 1 is the highest point of a pull or a band, as no saddle converged, so it's rough.", "In cell 1 the guest leaves the film damaged, so a lower way probably exists, which may be a collective one."]}, "run_times": ["further relaxations at one charge, in r²SCAN at the searches' cutoff, in our DFT code, 2 runs (151 atoms): 129 to 150 s each on one H100.", "a stretch of the search for hops, in r²SCAN at the searches' cutoff, in our DFT code, 4 runs (151 atoms): 717 to 1,876 s each on one H100.", "searches for saddles and their ends with a learned potential, and not DFT, 4 runs (151 atoms): 466 to 692 s each on one shared H100.", "saddles from proposed paths, in r²SCAN at the searches' cutoff, in our DFT code, 2 runs (151 atoms): 299 to 354 s each on one H100.", "single points in r²SCAN, with the search for lower states, in our DFT code, 7 runs (150 to 151 atoms): 208 to 701 s each on 8 vCPUs (AMD EPYC 9755).", "single points in r²SCAN, then r²SCAN+rVV10, then PBEsol, with the search for lower states, in our DFT code, 6 runs (151 atoms): 106 to 317 s each on 8 vCPUs (AMD EPYC 9755).", "single points in HSE06, then DD-PBE0, with the search for lower states, in our DFT code, 6 runs (151 atoms): 22 to 32 s each on one H100.", "relaxations of the film with the guest taken out, in r²SCAN at the searches' cutoff, in our DFT code, 2 runs (150 atoms): 125 to 267 s each on 4 vCPUs (AMD EPYC 9755).", "bands that could complete a lower chain, in r²SCAN at the searches' cutoff, in our DFT code (151 atoms): 110 s on one H100."]}